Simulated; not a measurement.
{"formula": "TiRu", "space_group": "Pm-3m", "property": "relaxed structure and ground state", "method": {"name": "r²SCAN+D3", "program": "dft", "in_general": "The crystal is relaxed with density functional theory in a plane-wave PAW code, using r²SCAN+D3, with spin. That is r²SCAN, a meta-GGA functional, with the D3(BJ) correction for dispersion forces. DFT starts from a learned potential's guess (PET-MAD or PET-OMat) where that lies near the starting structure, and from the starting structure too where the guess goes far. A few collinear magnetic orders are tried wherever a moment survives, and the relaxation keeps the starting symmetry unless such an order lowers it. All this is at 0 K, for perfectly ordered crystals, without zero-point energy, spin–orbit coupling or a Hubbard U. D3 adds an attraction between pairs of atoms, whose strength goes by their elements and their numbers of neighbours. It is used with Becke–Johnson damping and without its three-body term. D4 has one, but its pair terms differ too, since they depend on charges and have other fitted numbers. In the binding between layers, chains or molecules, that difference outweighed the triples in about half of 38 crystals that we compared. For some elements the pairs' strength can change abruptly with the number of neighbours, which put steps of up to 75 meV per atom in the energies of their measured crystals as we scaled the cells. Such steps turned up with Cr, Mn, Fe, Co, Ni, Ge, Mo, Tc, Ru, Pd, In, Sn, W, Re, Tl and Pb, though seldom with some of them."}, "notes": ["The dispersion term of r²SCAN+D3 can change abruptly with an atom's number of neighbours. As we scaled measured crystals' cells, this put steps of up to 7 meV per atom in the energies of some with Ru. We didn't check this crystal or its elements' references for such a step. One could make its cell and energy wrong."], "values": {"volume_Å3_per_atom": 14.2, "density_g_per_cm3": 8.71, "formation_energy_eV_per_atom": -0.851, "band_gap_eV": 0.0, "magnetic_order": "none"}, "structure": {"cell": {"a": 3.051}, "sites": [["Ti", "1a", 0, 0, 0], ["Ru", "1b", 0.5, 0.5, 0.5]], "relaxed_in": "r²SCAN+D3", "starting_structure": "a measured one from the Crystallography Open Database", "before_relaxation": {"space_group": "Pm-3m", "cell": {"a": 3.07}, "sites": [["Ti", "1a", 0, 0, 0], ["Ru", "1b", 0.5, 0.5, 0.5]]}}, "measured": ["Measured at an unlisted temperature: a = 3.070 Å (Russian Metallurgy, page 155, 1973; COD 1537946). The relaxed volume is 1.9% smaller."], "notes_on_the_results": {"notes": ["Relaxed TiRu: space group Pm-3m, 2 atoms in the primitive cell, 14.20 Å³ per atom, 8.71 g/cm³", "Neighbours: Ti has 8 Ru at 2.64 Å and 6 Ti at 3.05 Å. Ru has 8 Ti at 2.64 Å and 6 Ru at 3.05 Å.", "Formation energy: −0.851 eV per atom, from ω-Ti (space group P6/mmm; r²SCAN+D3 puts this form 22 meV per atom lower than hcp Ti) and hcp Ru (space group P6_3/mmc).", "Magnetism: no moments. No lower state came from starting with parallel spins.", "Band gap (r²SCAN+D3): none, so it is a metal. Its electrons could fill whole bands, but these overlap the next by at least 1.87 eV. The density of states at the Fermi level, averaged over about 0.1 eV, is 0.23 per eV per atom."]}, "run_times": {"this_calculation": ["r²SCAN+D3 single point, 4 runs (2 atoms): from 2 s (2,048 k-points, light settings) to 4 s (500 k-points, spin-polarised) on 4 vCPUs, summing to 12 s.", "r²SCAN+D3 relaxation, 2 runs (2 atoms): 4 s (3,456 k-points, 5 steps) and 9 s (8,788 k-points, 4 steps) on 4 vCPUs (Intel Xeon).", "r²SCAN+D3 single point with band energies (2 atoms, 1,458 k-points, bands at 248 k-points): 3 s on 4 vCPUs (Intel Xeon).", "s-dftd3, D3 dispersion energies at several volumes (2 atoms): 1 s on 4 vCPUs (AMD EPYC).", "Together these used 1.9 vCPU-minutes."]}}